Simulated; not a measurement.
{"formula": "Cs2KCrBr6", "space_group": "Fm-3m", "property": "altermagnetism and spin splitting", "method": {"name": "r²SCAN+U+rVV10 (U = 1 eV on Cr)", "program": "dft", "known_error": "Its classing of a given order agreed with a second analysis for all 137 antiferromagnets in our tests, so it is as sure as the calculated order and structure."}, "notes": ["In the calculated order, spins are opposed in half of the Cr–Cr pairs at 7.87 Å and in all at 11.13 Å. The real crystal's pattern can be another.", "The remaining notes are on the crystal's structure and ground state.", "In our tests on five chlorides and bromides, the gap in r²SCAN with a U was up to 1.5 eV too narrow.", "r²SCAN+U+rVV10 can choose the wrong magnetic order, or give one to a crystal that really has none."], "structure": {"cell": {"a": 11.133}, "sites": [["Cs", "8c", 0.25, 0.25, 0.25], ["K", "4a", 0, 0, 0], ["Cr", "4b", 0.5, 0.5, 0.5], ["Br", "24e", 0.2744, 0, 0]], "relaxed_in": "r²SCAN+U+rVV10 (U = 1 eV on Cr)", "starting_structure": "a calculated one from the Alexandria database"}, "values": {"is_altermagnet": false, "largest_spin_moment_within_a_sphere_μB": 2.89}, "ground_state": {"method": "r²SCAN+U+rVV10", "program": "dft", "energy_above_hull_meV_per_atom": 20, "magnetic_order": "antiferromagnetic"}, "notes_on_the_results": {"notes": ["It isn't an altermagnet, since a translation takes one spin's atoms to the other's, which makes the two spins' bands the same at every k-point. None of the orders that were searched is one.", "The remaining notes are on the crystal's structure and ground state.", "The spins lie 7.9 Å or more apart and hardly couple, so they would be paramagnetic at all but the lowest temperatures."]}}